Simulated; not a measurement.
{"formula": "Sc4Pd7Ga6", "space_group": "Im-3m", "property": "electric field gradients and quadrupole couplings", "method": {"name": "r²SCAN", "program": "our DFT code", "known_error": "In our tests on 74 crystals, 83 quadrupole couplings of various elements lay typically 10% from the measured ones, and within 25% four times in five, though small ones can be far off."}, "notes": ["The gradients are for atoms at rest. Vzz is the tensor's principal value of largest size. A coupling is the size of eQVzz/h, for the isotope's tabulated quadrupole moment Q (Stone, IAEA, INDC(NDS)-0833, 2021). A site's number counts its element's sites in the structure's order."], "caution": "Some of these results are doubtful; see the notes after them.", "structure": {"cell": {"a": 8.245}, "sites": [["Sc", "8c", 0.25, 0.25, 0.25], ["Pd", "2a", 0, 0, 0], ["Pd", "12d", 0.25, 0, 0.5], ["Ga", "12e", 0.313, 0, 0]], "relaxed_in": "r²SCAN", "starting_structure": "a calculated one from the Alexandria database"}, "values": {"sites": {"Sc": {"Vzz_1e21_V_per_m2": 5.21, "asymmetry": 0.0, "isotope": "45Sc", "quadrupole_coupling_size_MHz": 27.7, "highest_NQR_line_MHz": 5.94}, "Pd1": {"Vzz_1e21_V_per_m2": 0.0}, "Pd2": {"Vzz_1e21_V_per_m2": -0.24, "asymmetry": 0.0, "isotope": "105Pd", "quadrupole_coupling_size_MHz": 3.76, "highest_NQR_line_MHz": 1.13}, "Ga": {"Vzz_1e21_V_per_m2": 0.5, "asymmetry": 0.0, "Vzz_axis": "along ⟨100⟩ (towards a neighbouring Pd)", "isotope": "69Ga", "quadrupole_coupling_size_MHz": 2.08, "highest_NQR_line_MHz": 1.04}}}, "ground_state": {"method": "r²SCAN", "program": "our DFT code", "energy_above_hull_meV_per_atom": 0, "magnetic_order": "none"}, "notes_on_the_results": {"notes": ["At Ga, a coarser mesh of k-points changes the gradient by 19%.", "Among the atoms of Ga, Vzz lies along 3 different directions.", "By Löwdin's projections, Ga's p orbital along the axis of Vzz holds 0.76 electrons, and the two across it 0.85 each on average. These counts move charge from anions to cations, so they compare only between sites with like neighbours, and to about 0.03 electron. In our tests an imbalance of under 0.2 electron followed the gradient poorly.", "The gradient at Pd2 is what is left of large parts that cancel. In our repeats of gradients over 0.3 × 10²¹ V/m² that passed our other checks, our DFT code's and VASP's sizes differed by over a quarter at 3 of 36 sites of Pd and 12 of 55 of Pt.", "At Sc and Pd2, a coarser mesh of k-points may change the gradient by up to a quarter, or by 0.04 × 10²¹ V/m² where it is small."]}, "run_times": {"this_property": ["Our DFT code, r²SCAN single point with electric field gradients (17 atoms, 9×9×9 k-mesh): 9 s on 16 vCPUs (AMD EPYC).", "Our DFT code, r²SCAN single point with electric field gradients (17 atoms, 7×7×7 k-mesh): 23 s on 4 vCPUs (Intel Xeon).", "Our DFT code, r²SCAN single point (17 atoms, 7×7×7 k-mesh): 33 s on 4 vCPUs (Intel Xeon).", "Together these used 6.1 vCPU-minutes."]}}